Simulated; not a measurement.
{"formula": "KMgP3O9", "space_group": "P-6c2", "property": "second-order optical susceptibility", "method": {"name": "r²SCAN perturbation theory to third order, for the electrons at low frequency with the ions held", "program": "The DFT code, with our own scripts for the figures over directions", "known_error": "In our tests on 17 crystals with gaps over 1.5 eV in r²SCAN, a main entry was typically 15% from the one measured with infrared light and at worst 3 times it, in NaNO₂, and small entries were far rougher."}, "notes": ["The response has local fields but no excitons, and keeps r²SCAN's own gap, which is about 5.8 eV on its k-mesh, though a mesh can miss the band edges.", "d is half of χ⁽²⁾, in Voigt's notation with x along a and z along c. Symmetry, and Kleinman's at low frequency, gives the entries that aren't listed, and all change sign in the inverted crystal.", "A powder's d is Kurtz and Perry's root mean square over orientations, which ignores phase matching. The largest d is a size, without its sign.", "Miller's ratio is the powder's d over the cube of the mean linear susceptibility.", "A direction in square brackets is a lattice vector's.", "The remaining notes are on the crystal's structure and ground state.", "A real form can lie above another if it is made at high pressure or temperature. DFT can also misrank two forms, as r²SCAN puts rutile above anatase, and hcp Co above bcc.", "The gap in r²SCAN is typically 20 to 30% too narrow, by our tests."], "values": {"powder_d_pm_per_V": 0.16, "largest_d_with_pump_and_harmonic_polarised_alike_pm_per_V": 0.23, "light_polarised_for_that_d": "along [1 −1 0]", "d_pm_per_V": {"d22": -0.23}, "refractive_indices_for_light_polarised": {"across c": 1.536, "along c": 1.522}, "miller_ratio_pm_per_V": 0.067}, "structure": {"cell": {"a": 6.623, "c": 9.822}, "sites": [["K", "2a", 0, 0, 0], ["Mg", "2c", "1/3", "2/3", 0], ["P", "6k", 0.4416, 0.049, 0.25], ["O", "6k", 0.4275, 0.2839, 0.25], ["O", "12l", 0.0741, 0.4115, 0.12]], "relaxed_in": "r²SCAN", "starting_structure": "a measured one from the Crystallography Open Database"}, "ground_state": {"method": "r²SCAN", "program": "dft", "energy_above_hull_meV_per_atom": 6, "magnetic_order": "none"}, "notes_on_the_results": {"notes": ["The remaining notes are on the crystal's structure and ground state.", "The crystal lies 6 meV per atom above another structure of this formula, one from our own calculations in space group R3."]}, "run_times": {"this_property": ["r²SCAN DFPT Raman tensors and χ⁽²⁾ with their ground state (28 atoms, 18 k-points, further k-points of its own for the field's response): 54 s on 16 vCPUs (Intel Xeon)."]}}